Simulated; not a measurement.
{"formula": "Mg2V2O7", "space_group": "C2/c", "property": "refractive index and optical absorption", "method": {"name": "r²SCAN by independent particles, moved to HSE06's gap, without excitons, local fields, phonons or spin–orbit coupling", "program": "dft", "known_error": "In our tests on 54 crystals with direct gaps over 1.2 eV, it missed the refractive index measured below the gap by 3% on average, while Abbe numbers were about a quarter too high, and absorption near the edge was often only half the measured."}, "notes": ["The onsets share the error of HSE06's gap. In our tests on 35 oxides of early transition metals to which it gave over 4 eV, HSE06's gap was always wider than the measured one, mostly an edge of absorption, by 1.0 eV on average.", "Coordinates of k are in the reciprocal axes of the conventional cell.", "The remaining notes are on the crystal's structure and ground state.", "In our tests on thirteen oxides of pentavalent V, the gap in r²SCAN was from 13% narrower than the measured one to 30% wider, and more often wider."], "structure": {"cell": {"a": 7.51, "b": 8.291, "c": 10.124, "beta": 111.64}, "sites": [["Mg", "8f", 0.1764, 0.0742, 0.4792], ["V", "8f", 0.2413, 0.2609, 0.7926], ["O", "4e", 0, 0.6781, 0.25], ["O", "8f", 0.1112, 0.094, 0.1042], ["O", "8f", 0.2203, 0.2638, 0.3628], ["O", "8f", 0.2221, 0.4105, 0.1177]], "relaxed_in": "r²SCAN", "starting_structure": "a guess, made by putting other elements into another crystal's structure, and relaxing or resizing it with learned potentials"}, "values": {"refractive_index_at_long_wavelengths": 1.91, "electronic_permittivity": 3.65, "refractive_index_at_589_nm": 1.96, "refractive_index_at_589_nm_by_polarisation": {"nearly perpendicular to the bc plane": 1.91, "at 4° from c": 1.99, "along b": 1.99}, "birefringence_at_long_wavelengths": 0.072, "birefringence_at_589_nm": 0.074, "abbe_number": 24, "onset_of_direct_absorption_at_1_per_μm_eV": 4.85, "onset_above_band_gap_eV": 0.12, "onset_of_direct_absorption_at_10_per_μm_eV": 4.99, "direct_absorption_at_589_nm_per_μm": 0, "efficiency_of_an_ideal_solar_cell_0.5_μm_thick_by_direct_absorption_percent": 0.0}, "ground_state": {"method": "r²SCAN", "program": "dft", "energy_above_hull_meV_per_atom": 9, "magnetic_order": "none"}, "notes_on_the_results": {"notes": ["Every transition is moved up by 1.22 eV, which makes the least direct gap 4.85 eV, as in HSE06. The band gap in HSE06 is 4.73 eV, and without phonons nothing is absorbed between the two.", "The transition across r²SCAN's least direct gap, at the zone-boundary point k = (0.5, 0.5, 0), is weak: its Kane energy 2|p|²/m is 0.19 eV, as a mean over polarisations. The first transition at that point whose mean Kane energy is 1 eV or more lies 2.17 eV higher.", "The polarisations' onsets lie close together: their spread, from where one reaches 1 per μm to where all do, is 0.03 eV.", "Up to 12 eV, the mean ε₂, smoothed, has peaks of 4.8 at 6.1 eV, 4.8 at 8.6 eV and 4.2 at 9.9 eV.", "The remaining notes are on the crystal's structure and ground state.", "The crystal lies 9 meV per atom above another structure of this formula, a measured one (COD 9009746) in space group P2_1/c."]}, "run_times": {"this_property": ["HSE06 single point with band energies (22 atoms, 30 k-points, bands at 4 k-points): 23 s on 16 vCPUs (AMD EPYC).", "r²SCAN single point with independent-particle optics, 2 runs (22 atoms, 60 k-points): 27 s (1 k-point for the optics, 58 empty bands) and 10 min (84 empty bands) on 4 vCPUs (AMD EPYC).", "Together these used 48 vCPU-minutes."]}}